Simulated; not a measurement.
{"formula": "C12H13N5O5", "space_group": "P2_1", "property": "spin–orbit splittings at the band edges", "method": {"name": "r²SCAN with spin–orbit coupling", "program": "dft", "known_error": "In our tests on 11 semiconductors with no atom heavier than tellurium, r²SCAN's split-off energies were typically 5% under the measured ones (in Carrier and Wei, arXiv:cond-mat/0403409), while its gaps are usually too narrow, and its spin splittings have had only one test against measurement (Sakano et al., arXiv:1205.3005)."}, "notes": ["The bands, and so the gap, were made self-consistent with spin–orbit coupling, with no atom moved.", "Coordinates of k are in the reciprocal axes of the conventional cell.", "The remaining notes are on the crystal's structure and ground state.", "In a crystal of molecules, the gap in r²SCAN+rVV10 was typically 35 to 45% narrower than by G₀W₀ in our tests."], "structure": {"cell": {"a": 6.862, "b": 14.864, "c": 6.926, "beta": 118.55}, "sites": [["C", "2a", 0.0128, 0, 0.3262], ["C", "2a", 0.008, 0.716, 0.5919], ["C", "2a", 0.0287, 0.7676, 0.3076], ["C", "2a", 0.044, 0.5254, 0.8909], ["C", "2a", 0.1101, 0.067, 0.0618], ["C", "2a", 0.1477, 0.8358, 0.1004], ["C", "2a", 0.1489, 0.4533, 0.6258], ["C", "2a", 0.2306, 0.0182, 0.4954], ["C", "2a", 0.2315, 0.7764, 0.4991], ["C", "2a", 0.3232, 0.0825, 0.2314], ["C", "2a", 0.3858, 0.0588, 0.4471], ["C", "2a", 0.4057, 0.8194, 0.4833], ["H", "2a", 0.0648, 0.1876, 0.3139], ["H", "2a", 0.0615, 0.0852, 0.8934], ["H", "2a", 0.1291, 0.8617, 0.9462], ["H", "2a", 0.1536, 0.9686, 0.6975], ["H", "2a", 0.2769, 0.2102, 0.7317], ["H", "2a", 0.2819, 0.3729, 0.3818], ["H", "2a", 0.3304, 0.4762, -0.0072], ["H", "2a", 0.3441, 0.3127, 0.201], ["H", "2a", 0.3836, 0.7066, 0.9555], ["H", "2a", 0.4441, 0.1134, 0.1936], ["H", "2a", 0.4182, 0.6212, 0.1019], ["H", "2a", 0.4713, 0.883, 0.2534], ["H", "2a", 0.4468, 0.5692, 0.4222], ["O", "2a", 0.0928, 0.4338, 0.4273], ["O", "2a", 0.2493, 0.5107, 0.0571], ["O", "2a", 0.2905, 0.996, 0.7041], ["O", "2a", 0.3376, 0.433, 0.7854], ["O", "2a", 0.4618, 0.6837, 0.1075], ["N", "2a", 0.0197, 0.2951, 0.896], ["N", "2a", 0.1108, 0.2282, 0.6292], ["N", "2a", 0.2156, 0.7435, 0.6763], ["N", "2a", 0.349, 0.8492, 0.2766], ["N", "2a", 0.392, 0.3336, 0.3565]], "relaxed_in": "r²SCAN+rVV10", "starting_structure": "a measured one from the Crystallography Open Database"}, "values": {"r²SCAN_gap_without_the_coupling_eV": 3.15, "r²SCAN_gap_with_the_coupling_eV": 3.15, "valence_top_at": "zone-boundary point k = (0.5, 0, 0)", "conduction_bottom_at": "zone-boundary point k = (0, 0, 0.5)", "valence_spin_splitting_meV": 0, "valence_spin_splitting_coefficient_α_eV_Å": "under 0.05", "conduction_spin_splitting_meV": 0, "conduction_spin_splitting_coefficient_α_eV_Å": "under 0.05"}, "ground_state": {"method": "r²SCAN+rVV10", "program": "dft", "energy_above_hull_meV_per_atom": 157, "magnetic_order": "none"}, "notes_on_the_results": {"notes": ["Without the coupling, neither edge is a threefold level that lies clear of the other bands, so no split-off energy is given.", "Spins at the valence edge: the band's two branches lie within 1 meV of each other. Near the zone-boundary point k = (0.5, 0, 0) they have no splitting that is linear in k, or one with a coefficient under 0.05 eV Å.", "Spins at the conduction edge: the band's two branches lie within 1 meV of each other. Near the zone-boundary point k = (0, 0, 0.5) they have no splitting that is linear in k, or one with a coefficient under 0.05 eV Å."]}, "run_times": {"this_property": ["r²SCAN single point, 2 runs (70 atoms): 26 s (16 k-points) and 42 s (64 k-points) on 16 vCPUs (Intel Xeon).", "r²SCAN single point with band energies, 2 runs (70 atoms, 16 k-points): 31 s (bands at 14 k-points) and 66 s (bands at 72 k-points) on 16 vCPUs (Intel Xeon).", "r²SCAN+SOC single point with band energies (70 atoms, 16 k-points, with a search for the band edges over many further k-points): 4.9 min on 16 vCPUs (Intel Xeon).", "Together these used 2.0 vCPU-hours."]}}